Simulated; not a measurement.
{"formula": "Mg3NiO4", "space_group": "Cmmm", "property": "band gap", "method": {"name": "HSE06, without phonons or spin–orbit coupling", "program": "dft", "known_error": "In our tests on 44 magnetic insulators of 3d metals, HSE06 missed the measured gap, mostly an edge of absorption, by 0.7 eV on average, and was usually too wide."}, "notes": ["Whether the gap is direct is judged in the zone of the magnetic cell, which is twice as large as the crystal's primitive cell and folds its bands.", "Excitations within a partly filled d shell can absorb light far below this gap.", "The remaining notes are on the crystal's structure and ground state.", "r²SCAN+U can choose the wrong magnetic order, or give one to a crystal that really has none."], "structure": {"cell": {"a": 5.927, "b": 8.39, "c": 2.973}, "sites": [["Mg", "2a", 0, 0, 0], ["Mg", "4f", 0.25, 0.25, 0.5], ["Ni", "2b", 0.5, 0, 0], ["O", "4h", 0.2478, 0, 0.5], ["O", "4i", 0, 0.2484, 0]], "relaxed_in": "r²SCAN+U (U = 2.4 eV on Ni)", "starting_structure": "a calculated one from the Open Quantum Materials Database"}, "values": {"band_gap_eV": 5.27, "gap_type": "indirect", "least_direct_gap_eV": 5.4, "sizes_of_the_largest_moments_within_atomic_spheres_μB": {"Ni": 1.71}}, "ground_state": {"method": "r²SCAN+U", "program": "dft", "energy_above_hull_meV_per_atom": 8, "band_gap_eV": 4.02, "magnetic_order": "antiferromagnetic"}, "notes_on_the_results": {"notes": ["The remaining notes are on the crystal's structure and ground state.", "The crystal lies 8 meV per atom above another structure of this formula, one from the Materials Project in space group Pm-3m."]}, "run_times": {"this_property": ["HSE06 single point with band energies (16 atoms, 48 k-points, bands at 2 k-points, spin-polarised): 21 s on 16 vCPUs (AMD EPYC)."]}}